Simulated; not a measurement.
{"formula": "Na2SiP2", "space_group": "Ibam", "property": "refractive index and optical absorption", "method": {"name": "r²SCAN by independent particles, moved to HSE06's gap, without excitons, local fields, phonons or spin–orbit coupling", "program": "dft", "known_error": "In our tests on 54 crystals with direct gaps over 1.2 eV, it missed the refractive index measured below the gap by 3% on average, while Abbe numbers were about a quarter too high, and absorption near the edge was often only half the measured."}, "notes": ["The onsets share the error of HSE06's gap. In our tests on 150 semiconductors to which it gave 1 to 4 eV, HSE06 missed the measured gap by 0.3 eV on average, and was up to about 1 eV too narrow in ionic ones.", "Coordinates of k are in the reciprocal axes of the conventional cell.", "The remaining notes are on the crystal's structure and ground state.", "The gap in r²SCAN is typically 20 to 30% too narrow, by our tests."], "caution": "Some of these results are doubtful; see the notes after them.", "values": {"refractive_index_at_long_wavelengths": 2.5, "electronic_permittivity": 6.26, "refractive_index_at_589_nm": 2.76, "refractive_index_at_589_nm_by_polarisation": {"along a": 2.64, "along b": 2.63, "along c": 2.99}, "birefringence_at_long_wavelengths": 0.32, "birefringence_at_589_nm": 0.364, "abbe_number": null, "onset_of_direct_absorption_at_1_per_μm_eV": 2.41, "onset_above_band_gap_eV": 0.84, "onset_of_direct_absorption_at_10_per_μm_eV": 2.88, "direct_absorption_at_589_nm_per_μm": 0.057, "efficiency_of_an_ideal_solar_cell_0.5_μm_thick_by_direct_absorption_percent": 9.8}, "structure": {"cell": {"a": 6.349, "b": 11.446, "c": 5.985}, "sites": [["Na", "8j", 0.1499, 0.3564, 0], ["Si", "4a", 0, 0, 0.25], ["P", "8j", 0.1878, 0.1049, 0]], "relaxed_in": "r²SCAN", "starting_structure": "a calculated one, made by putting other elements into a structure from the Materials Project or the Crystallography Open Database and relaxing it with the learned potential PET-OMat"}, "ground_state": {"method": "r²SCAN", "program": "dft", "energy_above_hull_meV_per_atom": 0, "magnetic_order": "none"}, "notes_on_the_results": {"notes": ["Every transition is moved up by 0.48 eV, which makes the least direct gap 2.03 eV, as in HSE06. The band gap in HSE06 is 1.57 eV, and without phonons nothing is absorbed between the two.", "The transition across r²SCAN's least direct gap, at the zone-boundary point k = (0, 1, 0), is forbidden or nearly so: its Kane energy 2|p|²/m is under 0.01 eV. The first transition at that point whose mean Kane energy is 1 eV or more lies 1.74 eV higher.", "Direct absorption that is under 1 per μm, but can still matter in a thick piece, begins at the least direct gap of 2.03 eV.", "Some polarisation reaches 1 per μm at 2.31 eV, and at 2.47 eV all of them do, a spread of 0.16 eV. By axis, it is first reached at 2.45 eV along a, 2.31 eV along b and 2.47 eV along c.", "Up to 9 eV, the mean ε₂, smoothed by 0.1 eV, has peaks of 2.9 at 3.1 eV, 11 at 4.6 eV, 11 at 5.9 eV and 10 at 6.8 eV.", "Light of 589 nm lies above the direct gap, so the index there is the real part of a complex one, which we haven't tested and which can change fast with the wavelength. The mean index rises by 0.2929 from 656 to 486 nm, for an Abbe number of 6.0, which doesn't count, since the crystal absorbs at or near those wavelengths.", "Sunlight (AM1.5G) offers 26.4 mA/cm² above the band gap of 1.57 eV, of which a film 500 nm thick on a mirror, with no reflection at its front, absorbs 8.5 by direct transitions. With only the radiative loss of a perfect absorber with that gap, a film's efficiency would be 9.8%. With so indirect a gap a real film also absorbs with a phonon's help, as silicon does, and could be far more efficient."]}, "run_times": {"this_property": ["HSE06 single point with band energies (10 atoms, 75 k-points, bands at 6 k-points): 15 s on 16 vCPUs (Intel Xeon).", "r²SCAN single point with independent-particle optics (10 atoms, 75 k-points, 74 bands, k·p interpolation between the k-points): 22 s on 4 vCPUs (AMD EPYC).", "r²SCAN single point with independent-particle optics (10 atoms, 75 k-points, 1 k-point for the optics, 17 empty bands): 6 s on 4 vCPUs (AMD EPYC).", "Together these used 5.9 vCPU-minutes."]}}